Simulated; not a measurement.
{"formula": "CrCo5Al6", "space_group": "Cmmm", "property": "magnetic moments under pressure", "method": {"name": "r²SCAN, from cells of slightly less and more volume with the shape and atoms relaxed, at 0 K", "program": "dft", "known_error": "In our tests of r²SCAN on three strongly magnetic metals, the net moment's fall with pressure was within 12% of the measured one in two of them, but three times too small in YFe₂, and in 29 crystals whose d ln m/d ln V was 1 or more, another meta-GGA found no magnetic order in half, and typically differed by a factor of two in the rest."}, "notes": ["The remaining notes are on the crystal's structure and ground state.", "r²SCAN puts the magnetic metals Cr, Fe and Co too low in energy beside many of their compounds, so one that has been made can seem unstable, most of all where that element is among its competing phases.", "r²SCAN can give a metal moments that are too large, or that the real one lacks, and can choose the wrong order."], "values": {"log_moment_slope_with_log_volume": 2.68, "hydrostatic_bulk_modulus_GPa": 159}, "structure": {"cell": {"a": 4.081, "b": 12.257, "c": 5.684}, "sites": [["Cr", "2a", 0, 0, 0], ["Co", "2d", 0, 0, 0.5], ["Co", "4i", 0, 0.3362, 0], ["Co", "4j", 0, 0.3339, 0.5], ["Al", "4l", 0, 0.5, 0.2632], ["Al", "8n", 0, 0.1716, 0.2551]], "relaxed_in": "r²SCAN", "starting_structure": "a calculated one from the Alexandria database"}, "ground_state": {"method": "r²SCAN", "program": "dft", "energy_above_hull_meV_per_atom": 34, "magnetic_order": "ferrimagnetic"}, "notes_on_the_results": {"notes": ["With 2% less and more volume (steps of 0.02 in ln V), and the shape and atoms relaxed, in the same magnetic order, the pressure changes by +3.33 and −3.03 GPa, which is a bulk modulus of 159 GPa. Each 1% of volume changes a by 0.36%, b by 0.37% and c by 0.28%.", "The integral of the spin density's size, which is 0.60 μB per atom, changes by −5.33% when squeezed and by +5.40% when stretched, so d ln m/d ln V is 2.68. The net moment changes by −0.067 and +0.060 μB per formula unit."]}, "run_times": {"this_property": ["r²SCAN relaxation in a fixed cell, 8 runs (12 atoms, 576 k-points, spin-polarised): from 13 s (1 step) to 56 s (3 steps) on 16 vCPUs, summing to 4.8 min."]}}